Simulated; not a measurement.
{"formula": "MgNiPtO4", "space_group": "Imma", "property": "orbital make-up of the electronic states", "method": {"name": "r²SCAN+U (U = 2.4 eV on Ni), with Löwdin's projections of the states", "program": "our DFT code", "known_error": "In our tests on eleven compounds of Cr to Ni, VASP's U, which acts on other orbitals than our DFT code's, gave the d states 1 to 9 points more of the valence edge, in one made the lowest empty state another band's, and moved the d states' centre up by up to 0.4 eV and the anion's p down by up to 0.6 in the five where those were compared, while another choice of orbitals often changes a share by 10 to 60% of itself."}, "notes": ["Our DFT code projects the states on free atoms' orbitals, made orthogonal by Löwdin's method, and our own script averages over energy, so counts and shares are approximate.", "A shell's centre is the mean energy of the middle 80% of its filled states, over all its element's atoms, and its marks are the means around their 10% and 90% points. Its count includes its share of the bonds, so a formally empty shell has one too.", "What a shell has below the lowest energy that is counted, as in the 2s bands of N, O and F, is left out, so its count can be short.", "Energies are from the valence-band top, and states are counted down to −12 eV. A shell may have gaps between its marks, so its centre is a mean and needn't be a level. Weight in a distant band can pull a mark far out, and the centre too.", "The U lowers the filled states of the shell that it acts on and raises the empty ones, so these figures depend on its size.", "The shares of the highest filled and the lowest empty state are means over any states that are degenerate with them. Those within 0.3 eV can differ, since a flatter band nearby can outweigh that state.", "The rest of the states lies in shells that aren't named, such as most elements' outer s, or in no orbital, as between the atoms. Most metals' empty p shells aren't projected on, so their neighbours' counts and shares take in part of that weight.", "These states are calculated without spin–orbit coupling, which would split Pt 5d.", "The remaining notes are on the crystal's structure and ground state.", "In our tests on oxides of divalent Mn or Ni, the gap in r²SCAN with a U was mostly too narrow, by up to 1.8 eV.", "r²SCAN+U can choose the wrong magnetic order, or give one to a crystal that really has none."], "values": {"filled_shells": {"Ni 3d": {"electrons_per_atom": 8.2, "centre_eV": -3.04, "lower_mark_eV": -5.8, "upper_mark_eV": -1.4}, "Pt 5d": {"electrons_per_atom": 7.6, "centre_eV": -4.36, "lower_mark_eV": -7.5, "upper_mark_eV": -1.3}, "O 2p": {"electrons_per_atom": 5.1, "centre_eV": -4.27, "lower_mark_eV": -7.1, "upper_mark_eV": -1.4}}, "shares_within_0.3_eV_of_the_valence_band_top_percent": {"O 2p": 69, "Ni 3d": 19, "Pt 5d": 11, "the rest": 2}, "shares_within_0.3_eV_of_the_conduction_band_bottom_percent": {"Pt 5d": 50, "O 2p": 32, "Ni 3d": 1, "the rest": 17}, "shares_of_the_highest_filled_state_percent": {"O 2p": 70, "Ni 3d": 17, "Pt 5d": 12, "the rest": 1}, "shares_of_the_lowest_empty_state_percent": {"Pt 5d": 51, "O 2p": 30, "Ni 3d": 1, "the rest": 18}}, "structure": {"cell": {"a": 5.896, "b": 6.112, "c": 8.602}, "sites": [["Mg", "4e", 0, 0.25, 0.6409], ["Ni", "4c", 0.25, 0.25, 0.25], ["Pt", "4a", 0, 0, 0], ["O", "8h", 0, 0.0182, 0.2349], ["O", "8i", 0.2266, 0.25, 0.0032]], "relaxed_in": "r²SCAN+U (U = 2.4 eV on Ni)", "starting_structure": "a calculated one from the Alexandria database"}, "ground_state": {"method": "r²SCAN+U", "program": "our DFT code", "energy_above_hull_meV_per_atom": 4, "magnetic_order": "antiferromagnetic"}, "run_times": {"this_property": ["Our DFT code, r²SCAN+U single point with density of states (28 atoms, 60 k-points, 630-point k-mesh for the density of states, spin-polarised): 93 s on 16 vCPUs (AMD EPYC)."]}}